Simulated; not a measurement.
{"formula": "KTl2V3F12", "space_group": "R-3m", "property": "magnetic ordering temperature, exchange couplings and magnons", "method": {"name": "r²SCAN+U (U = 1 eV on V) fit to collinear orders' energies, with a classical Monte Carlo", "program": "The DFT code and UppASD 6.0.2", "known_error": "On oxides and fluorides with a U it was mostly too low, and came within a quarter of the measured ordering temperature for 7 of 9 in our first test but only 1 of 11 in a second, where it gave 0.1 to 2 times the measured one, and it was far too high for a ferromagnetic iodide."}, "notes": ["These values belong to the calculated collinear order, which may well not be the real one, and another order would have others.", "The couplings are from the energies of collinear orders, with the relaxed crystal held. 14 runs were made, in cells of up to 36 atoms. The k-meshes have 24 to 50 points.", "The Curie–Weiss temperature is much rougher than an ordering temperature, and can have the wrong sign where couplings compete.", "A coupling's neighbours are the number of such pairs that an atom of its first site has, on average.", "With the same couplings, quantum spins S would have mean-field and Curie–Weiss temperatures (S + 1)/S times as large as these classical ones.", "With a U the couplings and magnons may still be too strong. Classical spins order too low, which can hide that in the temperature.", "The values leave out spin–orbit coupling.", "The remaining notes are on the crystal's structure and ground state.", "In our tests on five chlorides and bromides, the gap in r²SCAN with a U was up to 1.5 eV too narrow. We have tested no fluoride, whose gap may be several eV too narrow.", "r²SCAN+U can choose the wrong magnetic order, or give one to a crystal that really has none."], "caution": "Some of these results are doubtful; see the notes after them.", "structure": {"cell": {"a": 7.506, "c": 17.456}, "sites": [["K", "3a", 0, 0, 0], ["Tl", "6c", 0, 0, 0.3769], ["V", "9d", 0.5, 0, 0.5], ["F", "18h", 0.1244, 0.8756, 0.1498], ["F", "18h", 0.1418, 0.8582, 0.7269]], "relaxed_in": "r²SCAN+U (U = 1 eV on V)", "starting_structure": "a calculated one from the Alexandria database"}, "values": {"curie_temperature_K": 4.7, "mean_field_temperature_K": 11, "curie_weiss_temperature_K": 11, "model_keeps_the_order": true, "magnon_bandwidth_meV": 4.4, "mean_spins_with_what_they_induce_μB": {"V": 2.0}, "chief_couplings": [{"pair": "V–V", "distance_Å": 3.75, "neighbours": 4, "J_meV": 0.66}, {"pair": "V–V", "distance_Å": 6.5, "neighbours": 4, "J_meV": -0.02}, {"pair": "V–V", "distance_Å": 7.51, "neighbours": 4, "J_meV": 0.07}]}, "ground_state": {"method": "r²SCAN+U", "program": "dft", "energy_above_hull_meV_per_atom": 5, "magnetic_order": "ferromagnetic", "kind_of_order_is_decided_in_this_method": false}, "notes_on_the_results": {"notes": ["They are fitted to E = −Σ J e·e over pairs of unit vectors, so a positive J favours parallel spins. There are 7 couplings, out to 7.5 Å, which take in those of longer bonds. Of the couplings, 4 are too small to tell from none, and taken as none. The fit misses the energies by 0.01 meV per spin, where those energies span 1.9 meV per spin.", "All of one atom's couplings add up to: V +2.83 meV.", "In the model this order is stable against every small turn, so no spiral, canting or other order lies lower.", "In one direction its order has next to no stiffness, since its layers or chains are hardly coupled or since couplings cancel, and a lone layer or chain of such spins never quite orders. So the Monte Carlo's figure is only an estimate: the temperature at which the order spreads across the finite sample that was simulated, or across one of its layers. Whether and where the real crystal orders would depend on its anisotropy and on quantum fluctuations, which are left out.", "The magnons are from linear spin-wave theory without anisotropy, and some spins twist almost freely, at least in one direction, so no stiffness is given for the long waves.", "The remaining notes are on the crystal's structure and ground state.", "The magnetic order is undecided, since the lowest states are too close to rank with confidence."]}, "run_times": {"this_property": ["r²SCAN+U single point, 12 runs (36 atoms, spin-polarised): from 7 s (25 k-points) to 78 s (24 k-points) on 16 vCPUs (Intel Xeon), summing to 5.6 min.", "r²SCAN+U single point, 2 runs (18 atoms, 50 k-points, spin-polarised): 20 to 53 s each on 4 vCPUs (Intel Xeon).", "UppASD, classical Heisenberg Monte Carlo temperature scan with the model's ground state and spin waves (3 spins and 18 couplings per cell, supercells of some thousands of spins): 28 s on 16 vCPUs (Intel Xeon).", "Together these used 1.7 vCPU-hours."]}}